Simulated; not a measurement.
{"formula": "RaGa2Br8", "space_group": "C2/m", "property": "refractive index and optical absorption", "method": {"name": "r²SCAN+rVV10 by independent particles, moved to HSE06's gap, without excitons, local fields, phonons or spin–orbit coupling", "program": "dft", "known_error": "In our tests on 54 crystals with direct gaps over 1.2 eV, it missed the refractive index measured below the gap by 3% on average, while Abbe numbers were about a quarter too high, and absorption near the edge was often only half the measured."}, "notes": ["Local fields would lower the index and the absorption most for light polarised perpendicular to its chains.", "The onsets rest on HSE06's gap, which is too narrow in such halides, and leave out excitons, which lower a real edge and so take back part of that error. In our tests on five, that gap lay from 1.5 eV under the measured edge of absorption to 0.3 above it.", "The remaining notes are on the crystal's structure and ground state.", "Nearly all the compounds of Ra from which the hull is built are copies of like elements' compounds, so a missing competing phase is likelier than usual.", "The gap of a halide in r²SCAN+rVV10 is typically 25 to 35% too narrow, by our tests."], "caution": "Some of these results are doubtful; see the notes after them.", "values": {"refractive_index_at_long_wavelengths": 1.84, "electronic_permittivity": 3.39, "refractive_index_at_589_nm": 1.88, "refractive_index_at_589_nm_by_polarisation": {"along b": 1.87, "at 51° from a": 1.88, "at 32° from c": 1.9}, "birefringence_at_long_wavelengths": 0.029, "birefringence_at_589_nm": 0.031, "abbe_number": 28, "onset_of_direct_absorption_at_1_per_μm_eV": 4.43, "onset_above_band_gap_eV": 0.19, "onset_of_direct_absorption_at_10_per_μm_eV": 4.96, "direct_absorption_at_589_nm_per_μm": 0, "efficiency_of_an_ideal_solar_cell_0.5_μm_thick_by_direct_absorption_percent": 0.0}, "structure": {"cell": {"a": 13.42, "b": 7.266, "c": 8.239, "beta": 109.62}, "sites": [["Ra", "2a", 0, 0, 0], ["Ga", "4i", 0.2019, 0, 0.6895], ["Br", "4i", 0.1804, 0, 0.3953], ["Br", "4i", 0.3852, 0, 0.8267], ["Br", "8j", 0.122, 0.2538, 0.7684]], "relaxed_in": "r²SCAN+rVV10", "starting_structure": "a guess, made by putting other elements into another crystal's structure, with its cell estimated from like compounds, by learned potentials and a fit to DFT's volumes"}, "ground_state": {"method": "r²SCAN+rVV10", "program": "dft", "energy_above_hull_meV_per_atom": 0, "magnetic_order": "none"}, "notes_on_the_results": {"notes": ["Every transition is moved up by 0.69 eV, which makes the least direct gap 4.25 eV, as in HSE06. That is also its band gap.", "The transition across r²SCAN+rVV10's least direct gap, at Γ, is allowed: its Kane energy 2|p|²/m is 1.25 eV, as a mean over polarisations.", "Some polarisation reaches 1 per μm at 4.28 eV, and at 4.51 eV all of them do, a spread of 0.23 eV. The first polarisation lies along b and the last at 16° from c, 90° apart.", "Up to 11 eV, the mean ε₂, smoothed by 0.1 eV, has peaks of 2.0 at 5.4 eV and 6.0 at 8.0 eV.", "Spin–orbit coupling, which is left out, narrows the least direct gap by 0.12 eV, and may move the onsets by as much.", "The remaining notes are on the crystal's structure and ground state.", "The crystal's relaxation moved far from the starting structure."]}, "run_times": {"this_property": ["HSE06 single point with band energies (11 atoms, 18 k-points, bands at 4 k-points): 15 s on 16 vCPUs (Intel Xeon).", "r²SCAN+rVV10 single point with independent-particle optics, 2 runs (11 atoms, 48 k-points): 57 s (1 k-point for the optics, 36 empty bands) and 17 min (70 empty bands, k·p interpolation between the k-points) on 4 vCPUs (AMD EPYC).", "Together these used 77 vCPU-minutes."]}}